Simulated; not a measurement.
{"formula": "Cs3KMo2S8", "space_group": "P-3m1", "property": "spin–orbit splittings at the band edges", "method": {"name": "r²SCAN with spin–orbit coupling", "program": "dft", "known_error": "In our tests on 11 semiconductors with no atom heavier than tellurium, r²SCAN's split-off energies were typically 5% under the measured ones (in Carrier and Wei, arXiv:cond-mat/0403409), while its gaps are usually too narrow, and its spin splittings have had only one test against measurement (Sakano et al., arXiv:1205.3005)."}, "notes": ["The bands, and so the gap, were made self-consistent with spin–orbit coupling, with no atom moved.", "The crystal has an inversion, which with time reversal keeps every level twofold, so no band's spins are split.", "The remaining notes are on the crystal's structure and ground state.", "The gap in r²SCAN+rVV10 is typically 20 to 30% too narrow, by our tests."], "values": {"r²SCAN_gap_without_the_coupling_eV": 2.0, "r²SCAN_gap_with_the_coupling_eV": 2.0, "valence_top_at": "Γ", "conduction_bottom_at": "M", "valence_spin_splitting_meV": 0, "valence_spin_splitting_coefficient_α_eV_Å": 0, "conduction_spin_splitting_meV": 0, "conduction_spin_splitting_coefficient_α_eV_Å": 0}, "structure": {"cell": {"a": 7.354, "c": 9.873}, "sites": [["Cs", "1a", 0, 0, 0], ["Cs", "2d", "1/3", "2/3", 0.3591], ["K", "1b", 0, 0, 0.5], ["Mo", "2d", "1/3", "2/3", 0.7877], ["S", "2d", "1/3", "2/3", 1.0061], ["S", "6i", 0.1721, 0.8279, 0.7099]], "relaxed_in": "r²SCAN+rVV10", "starting_structure": "a calculated one from the Alexandria database"}, "ground_state": {"method": "r²SCAN+rVV10", "program": "dft", "energy_above_hull_meV_per_atom": 45, "magnetic_order": "none"}, "notes_on_the_results": {"notes": ["Without the coupling, neither edge is a threefold level that lies clear of the other bands, so no split-off energy is given."]}, "run_times": {"this_property": ["r²SCAN single point, 2 runs (14 atoms): 11 s (18 k-points) and 16 s (100 k-points) on 4 vCPUs (Intel Xeon).", "r²SCAN single point with band energies, 2 runs (14 atoms, 18 k-points): 12 s (bands at 8 k-points) and 22 s (bands at 25 k-points) on 4 vCPUs (Intel Xeon).", "r²SCAN+SOC single point with band energies (14 atoms, 18 k-points, with a search for the band edges over many further k-points): 23 s on 16 vCPUs (Intel Xeon).", "Together these used 10 vCPU-minutes."]}}